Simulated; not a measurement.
{"formula": "LiTaN2", "space_group": "C2/c", "property": "effective masses", "method": {"name": "r²SCAN without spin–orbit coupling or phonons, as the bare bands' conductivity masses, averaged over each edge's carriers at 300 K", "program": "The DFT code and BoltzTraP2 26.3.1", "known_error": "In our tests against HSE06 with spin–orbit coupling, r²SCAN's mean masses were 8% off for the electrons of 12 semiconductors and 13% off for the holes of nine, which were mostly too light."}, "notes": ["A carrier's mass is the harmonic mean over directions.", "The distance to the next band is the least at one k-point, among the states within 0.1 eV of the edge.", "Spin–orbit coupling on its heavy atoms can change the masses markedly.", "The remaining notes are on the crystal's structure and ground state.", "The gap in r²SCAN is typically 20 to 30% too narrow, by our tests."], "caution": "The crystal's structure or ground state is in some doubt; see the notes after the results.", "structure": {"cell": {"a": 5.984, "b": 11.949, "c": 5.386, "beta": 121.9}, "sites": [["Li", "4e", 0, 0.0539, 0.25], ["Li", "4e", 0, 0.822, 0.25], ["Ta", "4e", 0, 0.3052, 0.25], ["Ta", "4e", 0, 0.5663, 0.25], ["N", "8f", 0.2121, 0.4367, 0.2059], ["N", "8f", 0.2307, 0.3115, 0.7108]], "relaxed_in": "r²SCAN", "starting_structure": "a calculated one from the Alexandria database"}, "values": {"electron_mass_mₑ": 0.51, "electron_masses_by_direction_mₑ": {"at 8° from a": 0.27, "along b": 0.66, "at 8° from the normal to the ab plane": 1.5}, "electron_density_of_states_mass_mₑ": 0.63, "effective_density_of_conduction_states_at_300_K_per_cm3": 1.3e+19, "conduction_bottom_at": "Γ", "distance_to_the_next_conduction_band_eV": 1.09, "hole_mass_mₑ": 0.91, "hole_masses_by_direction_mₑ": {"at 2° from c": 0.73, "along b": 0.88, "at 2° from the normal to the bc plane": 1.3}, "hole_density_of_states_mass_mₑ": 1.2, "effective_density_of_valence_states_at_300_K_per_cm3": 3.4e+19, "valence_top_at": "Γ", "distance_to_the_next_valence_band_eV": 0.01}, "ground_state": {"method": "r²SCAN", "program": "dft", "energy_above_hull_meV_per_atom": 9, "magnetic_order": "none"}, "notes_on_the_results": {"notes": ["The remaining notes are on the crystal's structure and ground state.", "The crystal lies 9 meV per atom above another structure of this formula, one from the Materials Project in space group I4_1/amd."]}, "run_times": {"this_property": ["r²SCAN single point with band energies, 5 runs (16 atoms, 60 k-points): from 7 s (bands at 320 k-points) to 23 s (bands at 291 k-points) on 16 vCPUs, summing to 55 s.", "BoltzTraP2, band interpolation and Boltzmann transport (16 atoms, 4 bands, 639 irreducible k-points): 12 s on 4 vCPUs (AMD EPYC).", "Together these used 15 vCPU-minutes."]}}